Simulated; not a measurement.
{"title": "Diffusion of Pd through TaSi₂, by Si vacancies", "series": ["Guests in TaSi₂, on the Si site", "Pd in silicides, on a non-metal's site"], "method": "Plane-wave PAW DFT in our DFT code, in a neutral periodic cell of the ideal crystal, of fixed size, at 0 K, with no zero-point energy or spin–orbit coupling. The learned potential PET-OMat-S 1.0 proposed starting structures, and gives none of the values. r²SCAN relaxed them with quicker settings: a 2×2×2 k-mesh, a smearing of 0.2 eV, coarser grids, larger cores for a host's late metals, and plane waves that fade out around 390 eV. r²SCAN's energies are single points at those structures, on a 5×5×5 mesh (interpolated from a coarser one) with that cutoff at 390 eV and a search for lower electronic and magnetic states, and are extrapolated from a smearing of 0.1 eV to none. PBEsol, RPBE and optB86b-vdW gave single points on the coarse mesh, with spin only where r²SCAN has moments and with those structures stretched to each one's own lattice, and take r²SCAN's correction for the mesh. Tantalum has 13 valence electrons.", "search": "The potential found 29 forms and tried 83 paths between them. r²SCAN then made 20 relaxations, screened the saddles that could matter by single points, and made 10 climbing-image elastic bands, from bent starts. No saddle's vibrations were calculated. The search allows one vacancy, within 5.5 Å of the guest, and at most one host atom on a wrong site, so it leaves out clusters of vacancies. This is diffusion through the perfect lattice, while in a real film grain boundaries are often much faster.", "definitions": "The migration barrier is the highest saddle of the lowest path found on which the guest can travel without end, over the defect's lowest form. The pair has to travel as a whole, so the vacancy must also get round the guest, or leave it and come back. A binding energy is positive where the two attract. The activation energies are the highest saddle over the lone guest on its site, with and without the cost of making the vacancy, and hold at low temperature while few guests are paired. But where a vacancy costs less than the binding energy, most guests on these sites are paired in equilibrium, so the one with equilibrium vacancies counts from the pair, and equals the migration barrier. Clusters aren't allowed for. A guest that prefers another sort of site has to pay that difference too. A removed host atom goes to a reservoir at either of two limits. Each is where the host meets that pure element (body-centred cubic Ta; diamond-cubic Si) or, if that comes first, where the other element's vacancies cost nothing. Each method has its own limits, which are named as in r²SCAN. These are outer bounds, which ignore antisites, the host's other compounds and any that the guest would form. A relaxation volume is by how much the defect would swell the crystal at a fixed shape (which the bulk modulus also assumes), and directions are on the conventional cell's three axes.", "known_errors": "Against measurements, the main method's activation energies with equilibrium vacancies, taken at a pure element's chemical potential or midway between the two and not at these records' narrower limits, were 51% off on average (2.25 eV, and at worst 101% too high, for Mo in MoSi₂) for 10 cases in TiC, ZrC, NbC, NiAl, MoSi₂, TiSi₂, CoSi₂ and TiN, and 9 were too high. That misses our mark for the values. The other functionals erred alike. The cell's size and the search's limits explain a part. The rest, which wasn't tested, is probably that real samples are off stoichiometry, and diffuse by clusters of defects or along boundaries. So diffusion in a real film may be many decades faster. The barrier wasn't checked apart from the other terms. In tests, a final mesh 1.6 times as dense moved 9 barriers by 0.01 eV on average (0.4% of their size, and 0.03 eV at most), and 21 vacancies' formation energies by 0.03 eV on average (1.4% of their size, and 0.13 eV at most). Cells of twice the size moved 14 barriers by 0.09 eV on average (3.0% of their size, and 0.39 eV at most), and 12 vacancies' formation energies by 0.07 eV on average (2.3% of their size, and 0.29 eV at most). VASP in our DFT code's place moved 7 barriers by 0.01 eV on average (0.3% of their size, and 0.02 eV at most), and 4 vacancies' formation energies by 0.01 eV on average (0.3% of their size, and 0.02 eV at most). The search can miss a lower path or form. Of 53 routes that a test searched again, twice as hard and with other potentials, 4 ended with a saddle or a resting form over 0.1 eV lower, and 2 with one that much higher, by up to 23% of the barrier. Binding energies are less sure in proportion. The denser mesh moved 7 of them by 0.03 eV on average (9% of their size, and 0.06 eV at most), and the larger cells moved 10 by 0.04 eV (10%, and 0.14 eV at most).", "host": {"name": "TaSi₂", "structure": "CrSi₂ type", "space_group": "P6_222 (180)", "r²SCAN lattice constants, Å": [4.777, 4.777, 6.556], "r²SCAN bulk modulus, GPa": 196, "supercell": "162 sites, at least 13.11 Å from their images", "formation energy, eV per atom": {"r²SCAN": -0.46, "PBEsol": -0.58, "RPBE": -0.44, "optB86b-vdW": -0.45}, "r²SCAN mean Bader charges, e": {"Ta": 0.94, "Si": -0.47}, "r²SCAN chemical potentials, in eV from the pure elements'": {"Ta-rich": {"Ta": 0.0, "Si": -0.69}, "Si-rich": {"Ta": -1.38, "Si": 0.0}}}, "values": {"migration barrier, eV": {"r²SCAN": 0.82, "PBEsol": 0.72, "RPBE": 0.68, "optB86b-vdW": 0.66}, "vacancy's formation energy, eV": {"against pure Si": {"r²SCAN": 1.99, "PBEsol": 2.31, "RPBE": 1.81, "optB86b-vdW": 1.97}, "Ta-rich": {"r²SCAN": 1.3, "PBEsol": 1.44, "RPBE": 1.15, "optB86b-vdW": 1.29}, "Si-rich": {"r²SCAN": 1.99, "PBEsol": 2.31, "RPBE": 1.81, "optB86b-vdW": 1.97}}, "activation energy with equilibrium vacancies, eV": {"Ta-rich": {"r²SCAN": 2.11, "PBEsol": 2.24, "RPBE": 1.88, "optB86b-vdW": 2.02}, "Si-rich": {"r²SCAN": 2.8, "PBEsol": 3.11, "RPBE": 2.55, "optB86b-vdW": 2.7}}, "binding energy of the lowest pair, eV": {"r²SCAN": 0.0, "PBEsol": -0.08, "RPBE": -0.05, "optB86b-vdW": -0.07}, "activation energy at a fixed concentration of vacancies, eV": {"r²SCAN": 0.82, "PBEsol": 0.8, "RPBE": 0.74, "optB86b-vdW": 0.73}, "r²SCAN binding energy of a pair 5.45 Å apart, partly with the quicker settings, eV": -0.09, "the path's highest hop that moves the guest": {"in which": "the guest moves 2.33 Å", "its top over the lowest pair, eV": {"r²SCAN": 0.65, "PBEsol": 0.69, "RPBE": 0.62, "optB86b-vdW": 0.66}}, "directions": "That barrier is for travel along [0 0 1] or any equivalent. A vacancy that goes further than 5.5 Å from the guest wasn't tried, and might open more directions at that barrier.", "migration barrier in all three dimensions (an upper bound), eV": {"r²SCAN": 1.19, "PBEsol": 1.14, "RPBE": 1.08, "optB86b-vdW": 1.08}, "agreement": "r²SCAN, PBEsol, RPBE and optB86b-vdW put the migration barrier from 0.66 to 0.82 eV, a spread of 20% of r²SCAN's value."}, "rates": {"about": "Each is log₁₀ of a rate in s⁻¹, as ν exp(−E/kT) with that functional's energy. ν is 4.6 THz, the frequency in a sine-shaped well of the limiting hop's r²SCAN height, length and mass. That leaves out the entropy and the number of equivalent hops, which can add two or more decades, and an error of 0.1 eV is 0.75 decades at 400 °C.", "one pair's passages over the highest saddle": {"100 °C": {"r²SCAN": 1.6, "PBEsol": 3.0, "RPBE": 3.4, "optB86b-vdW": 3.7}, "400 °C": {"r²SCAN": 6.5, "PBEsol": 7.3, "RPBE": 7.5, "optB86b-vdW": 7.7}, "800 °C": {"r²SCAN": 8.8, "PBEsol": 9.3, "RPBE": 9.5, "optB86b-vdW": 9.6}}}, "the lowest form, in r²SCAN": {"form": "The guest is on a site of Si, 0.12 Å from its centre. Empty site: Si (2.4 Å from the guest).", "guest's nearest atoms' distances, Å": {"Si": [2.56, 2.61, 2.66, 2.76, 3.0, 3.09, 3.22], "Ta": [2.67, 2.76, 2.78, 2.8, 2.89]}, "guest's Bader charge, e": -0.73, "guest's Bader volume, Å³": 17.3, "guest's moment, μB": 0.0, "relaxation volume, Å³": 3.1, "atoms around the guest (x y z from it, Å)": "Si -2.22 -1.28 -0.10; Si 0.00 -1.31 -2.26; Si 0.08 2.66 -0.09; Ta 1.34 -0.75 2.18; Si 2.44 -1.30 -0.12; Ta 0.04 1.41 -2.38; Ta -2.40 1.39 -0.17; Ta 0.06 -2.80 -0.11; Ta 2.52 1.41 -0.11; Si -1.10 -1.88 2.05; Si 1.14 2.01 2.04; Si -2.24 -0.05 -2.30; Si 2.48 -0.01 -2.29"}, "the highest saddle, in r²SCAN": {"on a hop in which": "an atom of Si moves 2.41 Å", "that atom's nearest atoms' distances, Å": {"Pd": [2.41], "Ta": [2.47, 2.48, 3.1], "Si": [2.49, 2.87, 2.93]}, "guest's nearest atoms' distances, Å": {"Si": [2.41, 2.52, 2.58, 2.67, 2.72, 3.13], "Ta": [2.69, 2.7, 2.8, 2.85, 2.88]}, "guest's Bader charge, e": -0.93, "guest's Bader volume, Å³": 16.4, "guest's moment, μB": 0.0, "relaxation volume, Å³": 6.6, "atoms around the guest (x y z from it, Å)": "Si -2.08 -0.72 -0.97; Si -1.17 0.61 2.15; Si -0.01 -1.35 -2.20; Si 2.36 -1.25 0.00; Ta 0.00 1.45 -2.26; Ta 1.24 -0.68 2.30; Si 0.07 2.72 0.03; Ta -0.01 -2.80 0.01; Ta -2.42 1.50 0.08; Ta 2.49 1.46 0.02; Si -1.20 -1.94 2.14; Si 2.42 0.02 -2.16; Si 1.20 2.13 2.19"}, "path": {"about": "Energies here are r²SCAN's with the quicker settings, over form A, which is the lowest with the final ones. These hops can be repeated without end, and each round advances the guest by 2.19 Å along [0 0 1] on average.", "forms": {"A": {"energy, eV": 0.0, "form": "The guest is on a site of Si, 0.12 Å from its centre. Empty site: Si (2.4 Å from the guest)."}, "B": {"energy, eV": 0.15, "form": "The guest is on a site of Si, 0.08 Å from its centre. Empty site: Si (3.1 Å from the guest)."}, "C": {"energy, eV": 0.07, "form": "The guest is on a site of Si, 0.09 Å from its centre. Empty site: Si (2.5 Å from the guest)."}}, "hops": [{"from": "A", "to": "B", "in which": "an atom of Si moves 2.47 Å", "top, eV": 0.52}, {"from": "B", "to": "C", "in which": "an atom of Si moves 2.41 Å", "top, eV": 0.78}, {"from": "C", "to": "B", "in which": "an atom of Si moves 2.41 Å", "top, eV": 0.78}, {"from": "B", "to": "A", "in which": "an atom of Si moves 2.47 Å", "top, eV": 0.52}, {"from": "A", "to": "A", "in which": "the guest moves 2.33 Å", "top, eV": 0.67}]}, "run_times": ["r²SCAN relaxation of the perfect supercell, in our DFT code (162 atoms): 145 s on 16 vCPUs (AMD EPYC).", "r²SCAN single points at the full cutoff, on the fine mesh with a search for lower electronic states, and on the coarse mesh, in our DFT code, 11 runs (161 to 162 atoms): 345 to 1,316 s each on 32 vCPUs (AMD EPYC, Intel Xeon).", "single points in PBEsol, RPBE, optB86b-vdW, in our DFT code, 4 runs (161 to 162 atoms): 177 to 1,915 s each on 8 vCPUs (AMD EPYC, Intel Xeon).", "relaxations of a reference crystal or molecule in each functional, in our DFT code, 8 runs (1 to 9 atoms): 5 to 43 s each on 8 vCPUs (AMD EPYC, Intel Xeon).", "a search for forms and paths with the learned potential PET-OMat-S 1.0, which only proposes structures (161 atoms): 558 s on 8 vCPUs (Intel Xeon).", "a stretch of the search for the lowest path, which is many r²SCAN relaxations and elastic bands, in our DFT code, 4 runs (161 atoms): 3 to 3,616 s each on 16 vCPUs (AMD EPYC, Intel Xeon).", "a search for single sites' forms with the learned potential PET-OMat-S 1.0, which only proposes structures, 2 runs (161 to 162 atoms): 95 to 224 s each on 4 vCPUs (AMD EPYC, Intel Xeon).", "r²SCAN relaxations of one site, in our DFT code, 2 runs (161 to 162 atoms): 125 to 358 s each on 8 vCPUs (AMD EPYC)."]}